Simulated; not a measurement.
{"formula": "CdZn3Te4", "space_group": "P-43m", "property": "point defect", "of": {"defect": "Cd on Zn's site"}, "method": {"name": "HSE06 supercell at one k-point, with the atoms held where r²SCAN+rVV10 left them after a search in PBEsol, and corrected for its size", "program": "VASP 6.6.1, with our DFT code for the band gap and the permittivities, and pydefect 0.10.1 for the correction", "known_error": "This sort of defect wasn't checked systematically, but donors' levels deeper than 0.1 eV were 0.3 eV from measured ones on average, and anion vacancies' 0.5 eV."}, "notes": ["Charges from +2 to −2 were calculated, in a supercell of 48 atoms whose images lie 10.7 Å apart. There, at one mean-value k-point, away from Γ, VASP relaxed eleven defect structures with PBEsol, and then, with r²SCAN+rVV10, the best at each charge that the defect held. A relaxation stops, often at its first step in the second functional, once it is predicted to gain under 4 meV more in the first or 8 meV in the second, and that gain is counted. One that runs out of steps may have up to 50 meV left. The size correction (after Kumagai and Oba) uses a static permittivity of 10.5.", "An electron that might trap itself beside it wasn't sought. Only the nearest neighbours are listed, so longer bonds may be left out.", "The remaining notes are on the crystal's structure and ground state.", "The gap in r²SCAN+rVV10 is typically 20 to 30% too narrow, by our tests.", "With spin–orbit coupling a gap in r²SCAN+rVV10 is usually too narrow, so it needn't be nearer the real one than the gap without."], "values": {"host_band_gap_eV": 2.04, "stable_charges": [0], "transition_levels": []}, "structure": {"cell": {"a": 6.192}, "sites": [["Cd", "1a", 0, 0, 0], ["Zn", "3c", 0, 0.5, 0.5], ["Te", "4e", 0.2598, 0.2598, 0.2598]], "relaxed_in": "r²SCAN+rVV10", "starting_structure": "an ordered model of a disordered alloy, made by putting other elements into a structure from the Materials Project or the Crystallography Open Database and relaxing it with the learned potential PET-OMat"}, "ground_state": {"method": "r²SCAN+rVV10", "program": "our DFT code", "energy_above_hull_meV_per_atom": 11, "magnetic_order": "none"}, "notes_on_the_results": {"notes": ["VASP then ran HSE06 on one of the defect's structures and on the perfect cell, with the atoms held. Those are the states that were stable in r²SCAN or might become so, and the hybrid hasn't tested any other charge. The valence-band top is the perfect cell's highest level, moved by r²SCAN's step from its k-point to the true top, and the gap of 2.0 eV is HSE06's by our DFT code. These values leave out spin–orbit coupling, which narrows the ground state's gap by 0.27 eV.", "The defect is neutral at every Fermi level, with no level found in the gap. No positive state was found to be stable in the gap. No negative state was found to be stable in the gap.", "Counting from the valence-band top, the study from r²SCAN+rVV10's energies, in the same gap, has no level in the gap.", "At a charge of 0, it has 4 Te at 2.79 Å, where Zn had 4 Te at 2.65 Å."]}, "run_times": {"this_property": ["Our DFT code, r²SCAN single point, 2 runs (8 atoms): 6 s (54 k-points) and 10 s (256 k-points) on 4 vCPUs (AMD EPYC).", "Our DFT code, r²SCAN single point with band energies, 3 runs (8 atoms): from 6 s (5×5×5 k-mesh, bands at 4 k-points) to 10 s (54 k-points, bands at 19 k-points) on 4 vCPUs (AMD EPYC), summing to 25 s.", "Our DFT code, HSE06 single point with band energies (8 atoms, 54 k-points, bands at 1 k-point): 18 s on 16 vCPUs (AMD EPYC).", "Our DFT code, r²SCAN DFPT Γ-point phonons, permittivity and Born charges with their ground state (8 atoms, 54 k-points, 6×6×6 k-mesh for the density and further k-points of its own for the field's response): 75 s on 4 vCPUs (AMD EPYC).", "pydefect, finite-size charge corrections, 10 runs: 1 to 2 s each on 4 vCPUs (AMD EPYC), summing to 11 s.", "Its runs, timed or not, include those on the perfect crystal, and the semilocal search for the defect's structures."]}}